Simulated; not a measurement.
{"formula": "Mo5CoRh6", "space_group": "Immm", "property": "plasma frequency and Fermi velocity", "method": {"name": "r²SCAN", "program": "The DFT code and BoltzTraP2 26.3.1", "known_error": "In our tests on 28 metals, its plasma frequencies missed the measured ones by 13% in the median and were mostly too high, most of all in the magnets Fe and FeSn, at 1.7 and 2.6 times the measured."}, "notes": ["BoltzTraP2 interpolated the bands from 3789 irreducible k-points. The sums over the Fermi surface are at 300 K, without spin–orbit coupling. The plasma frequency is Drude's, unscreened. All electrons are taken to have one mean free path λ, which isn't calculated. Correlations that make electrons heavier are left out.", "These are the figures of the magnetic order that is given, and can change much with that order.", "The remaining notes are on the crystal's structure and ground state.", "r²SCAN puts the magnetic metals Cr, Fe and Co too low in energy beside many of their compounds, so one that has been made can seem unstable, most of all where that element is among its competing phases.", "r²SCAN can give a metal moments that are too large, or that the real one lacks, and can choose the wrong order."], "caution": "The crystal's structure or ground state is in some doubt; see the notes after the results.", "values": {"plasma_frequency_eV": 4.71, "rms_fermi_velocity_1e5_m_per_s": 4.29, "resistivity_times_mean_free_path_1e-16_ohm_m2": 10.7, "lowest_plasma_frequency_eV": 4.27, "highest_plasma_frequency_eV": 5.11, "resistivity_times_mean_free_path_along_best_axis_1e-16_ohm_m2": 8.8, "resistivity_times_mean_free_path_along_worst_axis_1e-16_ohm_m2": 13.4, "spin_polarisation_of_current_percent": -22}, "structure": {"cell": {"a": 3.838, "b": 7.694, "c": 11.527}, "sites": [["Mo", "2a", 0, 0, 0], ["Mo", "4i", 0, 0, 0.334], ["Mo", "4j", 0.5, 0, 0.1655], ["Co", "2d", 0.5, 0, 0.5], ["Rh", "4h", 0, 0.2428, 0.5], ["Rh", "8l", 0, 0.2513, 0.1667]], "relaxed_in": "r²SCAN", "starting_structure": "a calculated one from the Alexandria database"}, "ground_state": {"method": "r²SCAN", "program": "dft", "energy_above_hull_meV_per_atom": 60, "magnetic_order": "ferromagnetic", "kind_of_order_is_decided_in_this_method": false}, "notes_on_the_results": {"notes": ["The plasma frequency is 5.11 eV along a, 4.72 along b and 4.27 along c, with a root mean square of 4.71.", "The resistivity times λ is 8.80 × 10⁻¹⁶ Ω m² along a, 10.9 along b and 13.4 along c, with a harmonic mean of 10.7.", "The mean plasma frequency is 2.95 eV for the majority spin and 3.68 eV for the minority spin, which add in squares. In these sums the two spins have 0.33 and 0.32 states per eV and atom, with root-mean-square velocities of 3.77 and 4.75 × 10⁵ m/s. With one relaxation time, the current's spin polarisation is 22%, in favour of the minority spin.", "The remaining notes are on the crystal's structure and ground state.", "The magnetic order is undecided, since the lowest states are too close to rank with confidence."]}, "run_times": {"this_property": ["r²SCAN single point with band energies, 21 runs (12 atoms, 540 k-points, spin-polarised): from 16 s (bands at 78 k-points) to 1.9 min (bands at 320 k-points) on 16 vCPUs, summing to 15 min.", "BoltzTraP2, band interpolation and Boltzmann transport, 4 runs (12 atoms, 20 bands): from 6 s (78 irreducible k-points) to 13 s (1,319 irreducible k-points) on 4 vCPUs (AMD EPYC), summing to 36 s.", "BoltzTraP2, band interpolation and Boltzmann transport (12 atoms, 20 bands, 3,789 irreducible k-points): 58 s on 32 vCPUs (AMD EPYC).", "Together these used 4.5 vCPU-hours."]}}